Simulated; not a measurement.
{"material": "amorphous Si₆₈P₂₀K₁₂ oxide", "nominal_atomic_percent": {"K": 4.11, "O": 65.75, "P": 6.85, "Si": 23.29}, "how_its_cells_were_made": "The learned potential PET-MAD-S 1.6 cooled 6 melts of about 100 atoms (starting temperature 3800 to 4500 K) at 83 to 98 K/ps, with its pressure corrected to DFT's, to 45% of their starting temperature, and then to 300 K in a few ps. VASP, in r²SCAN+rVV10 without spin, then relaxed each glass's atoms and volume at 0 K. Springs kept the hot anions from pairing. So fast a quench leaves more disorder than a real glass has, and the composition may really crystallise or unmix.", "cells": 6, "density": {"method": "The volume that VASP's r²SCAN+rVV10 gave after the learned potential's quench.", "known_error": "It was 4% from the measured density (root mean square) in 45 oxide glasses and dense films.", "g_per_cm3": 2.32}, "thermal_conductivity": {"method": "Calculated by the harmonic theory of Allen and Feldman, in r²SCAN+rVV10 without spin, by our plane-wave PAW DFT code. That relaxed each cell's atoms again at its volume, to 0.003 eV/Å, and found its force constants by perturbation theory, at 500 eV and Γ. They were interpolated to 4×4×4 wavevectors, with the long-ranged forces of the Born charges. A mode's diffusivity sums its couplings to the others by the heat flux, and we gave that sum's delta function a Gaussian's standard deviation of 1.4 to 1.5 meV, which is four spacings of the lower half of the modes. The modes have Bose–Einstein statistics, and the structure is frozen at every temperature. Anharmonicity, the long free paths of sound waves, any electrons' heat and a film's interfaces are left out.", "known_error": "It usually reads low, and it failed its check on films. For about 55 bulk oxide glasses at room temperature, it gave a median 0.8 of the measured value, and 0.65 to 1.1 for eight in ten. About a quarter of those were measured as diffusivities, which we multiplied by our own heat capacities. For 19 oxide and nitride films the median was 0.8 too, but that range was 0.5 to 1.6, and it predicted the changes between one laboratory's films no better than assuming none. In–Zn and In–Ga–Zn oxides read 0.45 to 0.75, and no oxide of Hf or Zr could be checked. Other temperatures are nearly unchecked, and the cold values can be much lower still, as Si₃N₄'s was at 100 K.", "numerical_tests": "In tests on three to fourteen oxide cells each, other k-points, a higher cutoff or HSE06 moved the value at 300 K by under 2%. Twice the atoms moved Al₂O₃'s by 2%, and SiO₂'s by −1 ± 8%. VASP's force constants, with our own sum, agreed within 3% in two cells.", "cautions": ["Some of these results are doubtful; see the notes after them."], "at_300_k_w_per_m_k": 0.72, "its_standard_error_over_the_cells": 0.03, "by_cell_at_300_k_w_per_m_k": {"1": 0.688, "2": 0.787, "3": 0.607, "4": 0.72, "5": 0.727, "6": 0.794}, "thermal_diffusivity_at_300_k_mm2_per_s": 0.426, "by_temperature_w_per_m_k": {"100 K": 0.382, "150 K": 0.512, "200 K": 0.603, "250 K": 0.67, "300 K": 0.72, "400 K": 0.791, "500 K": 0.837, "600 K": 0.867}, "notes_on_the_results": {"cautions": ["In cell 3, some interpolated modes away from Γ are imaginary, and are left out."]}}, "minimum_thermal_conductivity": {"method": "Cahill and Pohl's formula, for comparison, with the speeds of sound from Voigt's averages of VASP's r²SCAN+rVV10 elastic constants. For those a learned potential proposed how the ions follow a strain.", "known_error": "For about 75 oxides and nitrides, the value at 300 K was a median 1.0 times the measured one, and 0.7 to 1.6 for eight in ten. Such cells' Young's moduli average about a fifth under the measured ones, so the speeds are probably a tenth low.", "longitudinal_and_transverse_speeds_km_per_s": [4.72, 2.91], "at_300_k_w_per_m_k": 0.88, "at_high_temperature_w_per_m_k": 0.97}, "thermodynamics": {"method": "Our harmonic sums over the same r²SCAN+rVV10 modes of our DFT code, at constant volume.", "known_error": "They weren't checked against measurements. They leave out anharmonicity, expansion, the glass transition and the configurational entropy.", "heat_capacity_j_per_g_k": {"100 K": 0.293, "150 K": 0.433, "200 K": 0.55, "250 K": 0.648, "300 K": 0.73, "400 K": 0.857, "500 K": 0.945, "600 K": 1.01}, "vibrational_entropy_at_300_k_j_per_k_and_mole_of_atoms": 16.0, "zero_point_energy_mev_per_atom": 101.0}, "vibrations": {"method": "Our sums over the same harmonic r²SCAN+rVV10 modes and Allen–Feldman diffusivities of our DFT code, with the cells pooled. A participation ratio is 1 where all atoms share a mode's energy equally.", "known_error": "They weren't checked against measurements. In four cells of various glasses, VASP's wavenumbers agreed within about 5 cm⁻¹ (root mean square). So small a cell describes the lowest band poorly, and overstates a localised mode's participation ratio.", "columns": ["per cent of the modes", "their mean diffusivity in mm²/s", "per cent of the conductivity at 300 K", "their mean participation ratio at Γ", "per cent of the infrared intensity at Γ, by the Born charges of every cell"], "by_wavenumber_per_cm": {"0 to 100": [9.3, 0.657, 23.4, 0.31, 0.3], "100 to 200": [12.7, 0.572, 26.8, 0.39, 0.8], "200 to 300": [10.6, 0.48, 17.5, 0.44, 0.8], "300 to 400": [12.1, 0.377, 14.0, 0.45, 3.5], "400 to 500": [11.5, 0.271, 8.3, 0.43, 10.5], "500 to 600": [5.8, 0.203, 2.7, 0.35, 3.3], "600 to 700": [4.6, 0.287, 2.4, 0.35, 3.2], "700 to 800": [6.2, 0.237, 2.1, 0.29, 4.3], "800 to 900": [5.5, 0.14, 0.9, 0.21, 4.1], "900 to 1000": [2.8, 0.063, 0.1, 0.07, 12.1], "1000 to 1100": [7.4, 0.161, 0.8, 0.18, 35.4], "1100 to 1200": [7.4, 0.238, 0.8, 0.21, 14.7], "1200 to 1300": [2.7, 0.148, 0.2, 0.11, 4.3], "1300 to 1400": [1.5, 0.076, 0.0, 0.05, 2.8]}}, "dielectric_response": {"method": "Perturbation theory in r²SCAN+rVV10 by our DFT code, on a shifted 2×2×2 mesh, with the ions' part from the harmonic modes at Γ. One soft mode can dominate that part in a cell, so these are medians over every cell.", "known_error": "These weren't themselves checked against measurements. In 356 oxide cells both constants were a median 2% above those of a method in VASP, whose static constant erred by about 25% against measured oxides. That one was 1.6 to 1.8 times too high for five of nine films with much La or Zr, and only 0.4 to 0.6 of the four highest measured constants, those of Nb₂O₅, SrTa₂O₆, LaLuO₃ and a bismuth borate.", "electronic_dielectric_constant": 2.2, "static_dielectric_constant": 4.88, "mean_born_charges_e": {"K": 1.2, "O": -1.56, "P": 3.32, "Si": 3.21}}, "run_times": ["r²SCAN+rVV10 relaxation, perturbation theory with a field and Allen–Feldman sums in our DFT code, 6 runs (98 to 101 atoms): 445 to 594 s each on 16 vCPUs (AMD EPYC)."]}